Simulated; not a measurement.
{"series": "added X (3.0 per nm², or 1/4 for each (1×1) cell of the unreconstructed face), on bare VN(100)", "what_changes": "the halogen X", "about": "These values are gathered from the members' own records, and the series may have further members that aren't given here. A pair of members is compared in the methods that have both. The methods disagree on it if two put it in opposite orders, each by more than any stated margin, and it's otherwise too close to tell if one is within that margin. Signs are counted likewise. A percentage is null where the mean size is within the margin. Agreement between methods doesn't show that they're right.", "quantities": [{"quantity": "the mean energy of 1/2 X₂(g) → X(surface), in eV", "methods_and_checks": ["r²SCAN+rVV10, on the lowest structures that a search on learned potentials and DFT's relaxations found. A mean or a change counts from the starting surface. RPBE and rev-vdW-DF2 are single points on the r²SCAN+rVV10 structures and lattice, and of those only rev-vdW-DF2 has dispersion. The cell keeps the untreated lattice, so a modified layer can be strained. Energies have no zero-point, thermal or spin–orbit terms, and none is a barrier. These values haven't been checked against measurements."], "members": [{"member": "F", "note": "The added atoms lie on the surface, and break none of its back bonds. Its own record lists a doubt.", "r²SCAN+rVV10": -3.77, "RPBE": -3.15, "rev-vdW-DF2": -3.35}, {"member": "Cl", "note": "The added atoms lie on the surface, and break none of its back bonds. Its own record lists a doubt.", "r²SCAN+rVV10": -2.14, "RPBE": -1.36, "rev-vdW-DF2": -1.61}, {"member": "Br", "note": "The added atoms lie on the surface, and break none of its back bonds. Its own record lists a doubt.", "r²SCAN+rVV10": -1.83, "RPBE": -1.04, "rev-vdW-DF2": -1.33}, {"member": "I", "note": "The added atoms lie on the surface, and break none of its back bonds. Its own record lists a doubt.", "r²SCAN+rVV10": -1.55, "RPBE": -0.52, "rev-vdW-DF2": -0.85}], "agreement": {"margin": 0.03, "all methods": {"on_each_member's_sign": {"agree": 4, "disagree": 0}, "on_each_pair's_order": {"agree": 6, "disagree": 0}}, "RPBE against r²SCAN+rVV10": {"on_each_member's_sign": {"agree": 4, "disagree": 0}, "on_each_pair's_order": {"agree": 6, "disagree": 0}, "mean_difference": 0.805, "mean_absolute_difference_as_percent_of_the_mean_size": 34.7, "mean_absolute_difference_in_changes_between_members_as_percent_of_their_mean_size": 17.8}, "rev-vdW-DF2 against r²SCAN+rVV10": {"on_each_member's_sign": {"agree": 4, "disagree": 0}, "on_each_pair's_order": {"agree": 6, "disagree": 0}, "mean_difference": 0.537, "mean_absolute_difference_as_percent_of_the_mean_size": 23.1, "mean_absolute_difference_in_changes_between_members_as_percent_of_their_mean_size": 12.5}}}, {"quantity": "the change of the work function, in eV", "methods_and_checks": ["r²SCAN+rVV10, on the lowest structures that a search on learned potentials and DFT's relaxations found. A mean or a change counts from the starting surface. RPBE and rev-vdW-DF2 are single points on the r²SCAN+rVV10 structures and lattice, and of those only rev-vdW-DF2 has dispersion. The cell keeps the untreated lattice, so a modified layer can be strained. Energies have no zero-point, thermal or spin–orbit terms, and none is a barrier. These values haven't been checked against measurements."], "members": [{"member": "F", "note": "Its own record lists a doubt.", "r²SCAN+rVV10": 1.72, "RPBE": 1.5, "rev-vdW-DF2": 1.38}, {"member": "Cl", "note": "Its own record lists a doubt.", "r²SCAN+rVV10": 2.52, "RPBE": 2.07, "rev-vdW-DF2": 1.8}, {"member": "Br", "note": "Its own record lists a doubt.", "r²SCAN+rVV10": 2.55, "RPBE": 2.04, "rev-vdW-DF2": 1.75}, {"member": "I", "note": "Its own record lists a doubt.", "r²SCAN+rVV10": 1.98, "RPBE": 1.52, "rev-vdW-DF2": 1.23}], "agreement": {"margin": 0.03, "all methods": {"on_each_member's_sign": {"agree": 4, "disagree": 0}, "on_each_pair's_order": {"agree": 4, "disagree": 1, "too_close_to_tell": 1}}, "RPBE against r²SCAN+rVV10": {"on_each_member's_sign": {"agree": 4, "disagree": 0}, "on_each_pair's_order": {"agree": 4, "disagree": 0, "too_close_to_tell": 2}, "mean_difference": -0.41, "mean_absolute_difference_as_percent_of_the_mean_size": 18.7, "mean_absolute_difference_in_changes_between_members_as_percent_of_their_mean_size": 29.0}, "rev-vdW-DF2 against r²SCAN+rVV10": {"on_each_member's_sign": {"agree": 4, "disagree": 0}, "on_each_pair's_order": {"agree": 4, "disagree": 1, "too_close_to_tell": 1}, "mean_difference": -0.652, "mean_absolute_difference_as_percent_of_the_mean_size": 29.8, "mean_absolute_difference_in_changes_between_members_as_percent_of_their_mean_size": 46.5}}}, {"quantity": "the energy to take off VX(g), in eV", "methods_and_checks": ["r²SCAN+rVV10. Each value is one local removal from the lowest structure that a search found, with ligands from within 5 Å. What stays behind was only relaxed, so a value is an upper bound, and can jump by several eV between members with the atom that was within reach and how well its hole heals. All the methods share those structures, so their agreement doesn't make such a jump a trend in etching. None has been checked against a measurement. RPBE and rev-vdW-DF2 are single points on the r²SCAN+rVV10 structures and lattice, and of those only rev-vdW-DF2 has dispersion. The cell keeps the untreated lattice, so a modified layer can be strained. Energies have no zero-point, thermal or spin–orbit terms, and none is a barrier."], "members": [{"member": "F", "note": "Bonds cut: 5 V–N. It had 1 of its 1 ligand already. With the rest in its lowest known form it would be 6.14 eV in r²SCAN+rVV10, by a run with a doubt. Its own record lists a doubt.", "r²SCAN+rVV10": 6.3, "RPBE": 5.02, "rev-vdW-DF2": 6.34}, {"member": "Cl", "note": "Bonds cut: 5 V–N. It had 1 of its 1 ligand already. Its own record lists a doubt.", "r²SCAN+rVV10": 6.57, "RPBE": 4.78, "rev-vdW-DF2": 6.23}, {"member": "Br", "note": "Bonds cut: 5 V–N. It had 1 of its 1 ligand already. Its own record lists a doubt.", "r²SCAN+rVV10": 6.53, "RPBE": 4.91, "rev-vdW-DF2": 6.38}], "agreement": {"margin": 0.03, "all methods": {"on_each_member's_sign": {"agree": 3, "disagree": 0}, "on_each_pair's_order": {"agree": 0, "disagree": 3}}, "RPBE against r²SCAN+rVV10": {"on_each_member's_sign": {"agree": 3, "disagree": 0}, "on_each_pair's_order": {"agree": 0, "disagree": 3}, "mean_difference": -1.56, "mean_absolute_difference_as_percent_of_the_mean_size": 24.2, "mean_absolute_difference_in_changes_between_members_as_percent_of_their_mean_size": 188.9}, "rev-vdW-DF2 against r²SCAN+rVV10": {"on_each_member's_sign": {"agree": 3, "disagree": 0}, "on_each_pair's_order": {"agree": 1, "disagree": 2}, "mean_difference": -0.15, "mean_absolute_difference_as_percent_of_the_mean_size": 2.7, "mean_absolute_difference_in_changes_between_members_as_percent_of_their_mean_size": 140.7}}}]}